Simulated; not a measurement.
{"formula": "Tl2HgIn2Cl6", "space_group": "P-1", "property": "orbital make-up of the electronic states", "method": {"name": "r²SCAN+rVV10, with Löwdin's projections of the states", "program": "our DFT code", "known_error": "In our tests on 61 crystals, our DFT code and VASP agreed within 0.05 eV on a centre and 1 point on a share nine times in ten, but another choice of orbitals often changes a share by 10 to 60% of itself, and typically moves a centre by 0.1 eV, or by 0.3 for an early metal's d and 0.7 for a metal's p."}, "notes": ["Our DFT code projects the states on free atoms' orbitals, made orthogonal by Löwdin's method, and our own script averages over energy, so counts and shares are approximate.", "A shell's centre is the mean energy of the middle 80% of its filled states, over all its element's atoms, and its marks are the means around their 10% and 90% points. Its count includes its share of the bonds, so a formally empty shell has one too.", "Energies are from the valence-band top, and states are counted down to −17 eV. A shell may have gaps between its marks, so its centre is a mean and needn't be a level. Weight in a distant band can pull a mark far out, and the centre too.", "The shares of the highest filled and the lowest empty state are means over any states that are degenerate with them. Those within 0.3 eV can differ, since a flatter band nearby can outweigh that state.", "The rest of the states lies in shells that aren't named, such as most elements' outer s, or in no orbital, as between the atoms. Most metals' empty p shells aren't projected on, so their neighbours' counts and shares take in part of that weight.", "These states are calculated without spin–orbit coupling, which would split Hg 5d, In 5p and Tl 6p.", "The remaining notes are on the crystal's structure and ground state.", "Without spin–orbit coupling, the gap in r²SCAN+rVV10 of a halide of Tl or Pb is typically about 10% too narrow."], "caution": "The crystal's structure or ground state is in some doubt; see the notes after the results.", "values": {"filled_shells": {"Tl 6s": {"electrons_per_atom": 1.9, "centre_eV": -3.52, "lower_mark_eV": -5.3, "upper_mark_eV": -0.8}, "Tl 6p": {"electrons_per_atom": 0.8, "centre_eV": null, "lower_mark_eV": null, "upper_mark_eV": -1.3}, "Hg 5d": {"electrons_per_atom": 10.0, "centre_eV": -4.96, "lower_mark_eV": -5.2, "upper_mark_eV": -4.7}, "In 5s": {"electrons_per_atom": 1.0, "centre_eV": -4.88, "lower_mark_eV": -10.7, "upper_mark_eV": -0.7}, "In 5p": {"electrons_per_atom": 1.5, "centre_eV": null, "lower_mark_eV": null, "upper_mark_eV": -0.9}, "Cl 3p": {"electrons_per_atom": 5.4, "centre_eV": -2.44, "lower_mark_eV": -4.5, "upper_mark_eV": -1.1}}, "shares_within_0.3_eV_of_the_valence_band_top_percent": {"Cl 3p": 31, "Tl 6s": 10, "In 5s": 9, "In 5p": 8, "Tl 6p": 3, "the rest": 39}, "shares_within_0.3_eV_of_the_conduction_band_bottom_percent": {"In 5s": 36, "In 5p": 26, "Cl 3p": 23, "Tl 6p": 4, "the rest": 11}, "shares_of_the_highest_filled_state_percent": {"Cl 3p": 32, "In 5p": 14, "In 5s": 14, "Tl 6s": 5, "Tl 6p": 2, "the rest": 32}, "shares_of_the_lowest_empty_state_percent": {"In 5s": 46, "Cl 3p": 23, "In 5p": 14, "Tl 6p": 8, "the rest": 10}}, "structure": {"cell": {"a": 5.318, "b": 9.551, "c": 7.025, "alpha": 117.12, "beta": 94.52, "gamma": 103.76}, "sites": [["Tl", "2i", 0.203, 0.411, 0.2127], ["Hg", "1a", 0, 0, 0], ["In", "2i", 0.1404, 0.891, 0.4926], ["Cl", "2i", 0.1985, 0.3962, 0.7554], ["Cl", "2i", 0.3395, 0.7515, 0.657], ["Cl", "2i", 0.4143, 0.8408, 0.2107]], "relaxed_in": "r²SCAN+rVV10", "starting_structure": "a calculated one from the Alexandria database"}, "ground_state": {"method": "r²SCAN+rVV10", "program": "our DFT code", "energy_above_hull_meV_per_atom": 42, "magnetic_order": "none"}, "notes_on_the_results": {"notes": ["Part of Tl 6p lies far down, among the s bands, which pull its lower mark down to −15.0 eV, and can pull its centre too, which comes out at −4.59 eV, so neither is given as a value.", "Part of In 5p lies far down, among the s bands, which pull its lower mark down to −15.2 eV, and can pull its centre too, which comes out at −5.44 eV, so neither is given as a value.", "The remaining notes are on the crystal's structure and ground state.", "The crystal's relaxation moved far from the starting structure."]}, "run_times": {"this_property": ["Our DFT code, r²SCAN+rVV10 single point with density of states (11 atoms, 60 k-points, 693-point k-mesh for the density of states): 50 s on 16 vCPUs (Intel Xeon)."]}}